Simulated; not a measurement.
{"series": "Pairs of N on a site of Se with a defect on a site of Zn in zinc-blende ZnSe, at the charge 0", "what_changes": "the partner", "about": "These values are gathered from the members' own records, and the series may have further members that aren't given here. A pair of members is compared in the methods that have both. The methods disagree on it if two put it in opposite orders, each by more than any stated margin, and it's otherwise too close to tell if one is within that margin. Signs are counted likewise. A percentage is null where the mean size is within the margin. Agreement between methods doesn't show that they're right.", "quantities": [{"quantity": "the relaxation volume, in Å³", "methods_and_checks": ["Plane-wave PAW DFT, from supercells' stresses, with each method on its own lattice. Against measurements, and as a share of their mean size, HSE06 missed the volumes of 12 dopants in Si, Ge, GaAs and diamond by 20% on average, the pressure shifts of 16 levels in Si, Ge, GaAs and InP by 19%, and the traceless dipoles of 6 defects in Si and diamond by 26%, with every clear sign right. Most of those levels' shifts are largely the band's own. No other host was checked, and so no oxide or nitride."], "members": [{"member": "Al on a site of Zn", "HSE06": -32.7, "DD-r²SCAN": -31.1, "r²SCAN": -30.6}, {"member": "In on a site of Zn", "HSE06": -19.1, "DD-r²SCAN": -18.0, "r²SCAN": -17.2}], "agreement": {"margin": 0.7, "all methods": {"on_each_member's_sign": {"agree": 2, "disagree": 0}, "on_each_pair's_order": {"agree": 1, "disagree": 0}}, "DD-r²SCAN against HSE06": {"on_each_member's_sign": {"agree": 2, "disagree": 0}, "on_each_pair's_order": {"agree": 1, "disagree": 0}, "mean_difference": 1.35, "mean_absolute_difference_as_percent_of_the_mean_size": 5.2, "mean_absolute_difference_in_changes_between_members_as_percent_of_their_mean_size": 3.7}, "r²SCAN against HSE06": {"on_each_member's_sign": {"agree": 2, "disagree": 0}, "on_each_pair's_order": {"agree": 1, "disagree": 0}, "mean_difference": 2.0, "mean_absolute_difference_as_percent_of_the_mean_size": 7.7, "mean_absolute_difference_in_changes_between_members_as_percent_of_their_mean_size": 1.5}}}]}